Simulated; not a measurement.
{"formula": "YCuO3", "space_group": "Pbcm", "property": "band gap", "method": {"name": "HSE06, without phonons or spin–orbit coupling, but for the values that name the coupling", "program": "dft", "known_error": "In our one test on a compound with trivalent Cu, Ag or Au, the mixed-valent AgO, HSE06's gap was a few tenths of an eV narrower than the measured one, though it often overstates other metals' gaps between d levels."}, "notes": ["If this gap lies between the filled and the empty d levels of Cu, HSE06 may overstate it, since in pyrite it sets such levels over 1 eV farther apart than GW does (Zhang and Jiang, 2021, Front. Chem. 9, 747972).", "HSE06's band edges were sought on its k-mesh, at points where the ground state's bands lie at or near their edges, and where its own levels pointed to a narrower gap. So a place that symmetry doesn't fix is usually taken from those bands, and is only rough.", "Coordinates of k are in the reciprocal axes of the conventional cell."], "caution": "The crystal's structure or ground state is in some doubt; see the notes after the results.", "structure": {"cell": {"a": 3.749, "b": 12.205, "c": 5.274}, "sites": [["Y", "4d", 0.2439, 0.0823, 0.25], ["Cu", "4d", 0.4154, 0.8266, 0.25], ["O", "4c", 0.3446, 0.25, 0], ["O", "8e", 0.2454, 0.5815, 0.5113]], "relaxed_in": "r²SCAN", "starting_structure": "a calculated one from the Alexandria database"}, "values": {"band_gap_eV": 2.53, "gap_type": "indirect", "valence_top_at": "near k = (0.32, 0, 0)", "conduction_bottom_at": "near k = (0.01, 0.05, 0.41)", "least_direct_gap_eV": 2.86, "least_direct_gap_at": "near k = (0.32, 0, 0)", "band_gap_with_spin_orbit_eV": 2.53}, "ground_state": {"method": "r²SCAN", "program": "dft", "energy_above_hull_meV_per_atom": 8, "band_gap_eV": 1.33, "magnetic_order": "none"}, "notes_on_the_results": {"notes": ["Spin–orbit coupling doesn't change the gap in r²SCAN on this structure, and so is taken not to change HSE06's.", "In hindsight, the test on AgO probably shows no error of HSE06's.", "The remaining notes are on the crystal's structure and ground state.", "Only estimates put some other structures of this formula higher, so one may still be lower. They rest partly on a stored DFT result in the DFT code's r²SCAN+rVV10, shifted by a fit to the scale of the DFT code's r²SCAN, and partly on structures that a learned potential relaxed, and DFT didn't."]}, "run_times": {"this_property": ["HSE06 single point with band energies (20 atoms, 72 k-points, bands at 5 k-points): 2.2 min on 16 vCPUs (AMD EPYC).", "r²SCAN+SOC single point with band energies (20 atoms, 40 k-points, with a search for the band edges): 6.7 min on 16 vCPUs (AMD EPYC).", "Together these used 2.4 vCPU-hours.", "Of these, the runs added for a study of the band edges with spin–orbit coupling used 1.8 vCPU-hours."]}}